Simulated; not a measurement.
{"formula": "Bi", "space_group": "Im-3m", "property": "orbital make-up of the electronic states", "method": {"name": "r²SCAN+rVV10, with Löwdin's projections of the states", "program": "our DFT code", "known_error": "In our tests on 61 crystals, our DFT code and VASP agreed within 0.05 eV on a centre and 1 point on a share nine times in ten, but another choice of orbitals often changes a share by 10 to 60% of itself, and typically moves a centre by 0.1 eV, or by 0.3 for an early metal's d and 0.7 for a metal's p."}, "notes": ["Our DFT code projects the states on free atoms' orbitals, made orthogonal by Löwdin's method, and our own script averages over energy, so counts and shares are approximate.", "A shell's centre is the mean energy of the middle 80% of its filled states, over all its element's atoms, and its marks are the means around their 10% and 90% points. Its count includes its share of the bonds, so a formally empty shell has one too.", "Energies are from the Fermi level, and states are counted down to −17 eV. A shell may have gaps between its marks, so its centre is a mean and needn't be a level. Weight in a distant band can pull a mark far out, and the centre too.", "Densities of states are of both spins, and are converged to about 5%, except beside narrow peaks and in dips. Those at the Fermi level are averaged over about 0.1 eV, so beside a steep edge they take in its tail.", "The rest of the states lies in shells that aren't named, such as most elements' outer s, or in no orbital, as between the atoms.", "These states are calculated without spin–orbit coupling, which would split Bi 6p."], "caution": "The crystal's structure or ground state is in some doubt; see the notes after the results.", "values": {"filled_shells": {"Bi 6s": {"electrons_per_atom": 1.9, "centre_eV": -10.91, "lower_mark_eV": -12.8, "upper_mark_eV": -6.3}, "Bi 6p": {"electrons_per_atom": 3.0, "centre_eV": -2.78, "lower_mark_eV": -7.4, "upper_mark_eV": -0.5}}, "states_at_the_fermi_level_per_eV_per_atom": 0.62, "mean_states_per_eV_per_atom_in_ranges_from_the_fermi_level": {"−1.5 to 0 eV": 0.61, "−0.3 to 0 eV": 0.62, "0 to 0.3 eV": 0.63, "0 to 1.5 eV": 0.65}, "shares_at_the_fermi_level_percent": {"Bi 6p": 93, "Bi 6s": 4, "the rest": 3}, "states_at_the_fermi_level_per_eV_per_atom_of_its_element": {"Bi 6s": 0.026, "Bi 6p": 0.57}}, "structure": {"cell": {"a": 3.939}, "sites": [["Bi", "2a", 0, 0, 0]], "relaxed_in": "r²SCAN+rVV10", "starting_structure": "a calculated one from the Materials Project"}, "ground_state": {"method": "r²SCAN+rVV10", "program": "our DFT code", "energy_above_hull_meV_per_atom": 187, "magnetic_order": "none"}, "notes_on_the_results": {"notes": ["Within 1.5 eV of the Fermi level the density of states, per eV and atom and averaged over about 0.1 eV, is highest (0.68) at the upper end of that range. Within 1.5 eV of the Fermi level it is lowest (0.60) at −1.30 eV.", "The remaining notes are on the crystal's structure and ground state.", "Another structure of this formula, a measured one (COD 9009658) in space group R-3m, lies 187 meV per atom below the crystal."]}, "run_times": {"this_property": ["Our DFT code, r²SCAN+rVV10 single point with density of states (1 atom, 13×13×13 k-mesh, 23×23×23 k-mesh for the density of states): 5 s on 4 vCPUs (AMD EPYC)."]}}